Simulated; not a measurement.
{"formula": "Ca(NH2)2", "space_group": "P2_1/c", "property": "elastic stiffness", "method": {"name": "r²SCAN, from the stresses under strains of about 1% with the atoms relaxed, at 0 K", "program": "dft", "known_error": "In our tests of r²SCAN on semiconductors and insulators without moments, the bulk modulus was typically 6% from the measured one (167 crystals), and the shear modulus 4%, mostly too high (57)."}, "notes": ["The constants are the independent ones, in Voigt's notation, with x along a and y in the plane of a and b.", "The first three moduli are a polycrystal's, as Hill's means of Reuss's and Voigt's bounds, and they give the sound speeds and the Debye temperature. The hydrostatic bulk modulus is a single crystal's, in the limit of zero pressure. The minimum conductivity is Cahill's estimate of what vibrations alone would carry in the same solid fully disordered, at high temperature, and isn't the crystal's.", "An elastically stable crystal can still have unstable vibrations.", "The remaining notes are on the crystal's structure and ground state.", "The gap in r²SCAN is typically 20 to 30% too narrow, by our tests."], "caution": "Some of these results are doubtful; see the notes after them.", "structure": {"cell": {"a": 6.344, "b": 7.196, "c": 6.263, "beta": 110.01}, "sites": [["Ca", "4e", 0.2501, 0.122, 0.0024], ["N", "4e", 0.0045, 0.643, 0.2778], ["N", "4e", 0.4729, 0.1144, 0.7512], ["H", "4e", 0.0396, 0.5922, 0.1415], ["H", "4e", 0.1266, 0.7407, 0.3429], ["H", "4e", 0.3909, 0.6838, 0.7603], ["H", "4e", 0.4279, 0.0275, 0.6139]], "relaxed_in": "r²SCAN", "starting_structure": "a calculated one from the Materials Project"}, "values": {"bulk_modulus_GPa": 36.9, "shear_modulus_GPa": 14.6, "young_modulus_GPa": 38.7, "poisson_ratio": 0.33, "elastically_stable": true, "elastic_constants_GPa": {"C11": 55.1, "C12": 24.9, "C13": 26.1, "C22": 55.2, "C23": 37.1, "C33": 47.7, "C44": 30.7, "C55": 20.5, "C66": 19.8, "C15": -6.9, "C25": 14.5, "C35": 2.5, "C46": 14.4}, "density_g_per_cm3": 1.78, "hydrostatic_bulk_modulus_GPa": 36.6, "bulk_modulus_bounds_GPa": [36.6, 37.1], "shear_modulus_bounds_GPa": [10.3, 18.9], "universal_anisotropy_index": 4.1, "bulk_over_shear_modulus": 2.53, "young_moduli_along_x_y_z_GPa": [32.4, 16.1, 19.2], "linear_compressibilities_along_x_y_z_per_TPa": [9.22, 8.87, 9.24], "longitudinal_sound_speed_km_per_s": 5.62, "transverse_sound_speed_km_per_s": 2.86, "mean_sound_speed_km_per_s": 3.21, "debye_temperature_K": 449, "minimum_lattice_thermal_conductivity_W_per_m_K": 1.4}, "measured": ["Measured on Ca(NH2)2 (anatase type, I41/amd): density 1.74 g/cm³ (pycnometry)."], "ground_state": {"method": "r²SCAN", "program": "dft", "energy_above_hull_meV_per_atom": 0, "magnetic_order": "none"}, "notes_on_the_results": {"notes": ["The crystal is so anisotropic that its polycrystal's shear modulus, and what follows from that, is only a rough guide."]}, "run_times": {"this_property": ["r²SCAN relaxation in a fixed cell for the elastic constants, 9 runs (28 atoms, 72 k-points): from 7 s (1 step) to 19 s (6 steps) on 16 vCPUs (AMD EPYC), summing to 2.2 min."]}}